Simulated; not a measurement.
{"formula": "Ca3Pt7Si4", "space_group": "C2/m", "property": "electric field gradients and quadrupole couplings", "method": {"name": "r²SCAN", "program": "dft", "known_error": "These runs use's own PAW data, which differ from the ground state's."}, "notes": ["The gradients are for atoms at rest. Vzz is the tensor's principal value of largest size. A coupling is the size of eQVzz/h, for the isotope's tabulated quadrupole moment Q (Stone, IAEA, INDC(NDS)-0833, 2021). A site's number counts its element's sites in the structure's order.", "Spin–orbit coupling is left out, which can move the gradients at and beside Pt. In our tests it moved some heavy elements' by next to nothing, and Bi's in Bi₂Se₃ by over half."], "caution": "Some of these results are doubtful; see the notes after them.", "structure": {"cell": {"a": 15.368, "b": 4.01, "c": 9.442, "beta": 125.31}, "sites": [["Ca", "2a", 0, 0, 0], ["Ca", "4i", 0.3327, 0, 0.3387], ["Pt", "2c", 0, 0, 0.5], ["Pt", "4i", 0.1689, 0, 0.4146], ["Pt", "4i", 0.3016, 0, 0.9481], ["Pt", "4i", 0.4953, 0, 0.735], ["Si", "4i", 0.1124, 0, 0.8299], ["Si", "4i", 0.3326, 0, 0.7257]], "relaxed_in": "r²SCAN", "starting_structure": "a calculated one from the Alexandria database"}, "values": {"sites": {"Ca1": {"Vzz_1e21_V_per_m2": -2.36, "asymmetry": 0.24, "isotope": "43Ca", "quadrupole_coupling_size_MHz": 2.32, "highest_NQR_line_MHz": 0.495}, "Ca2": {"Vzz_1e21_V_per_m2": 0.64, "asymmetry": 0.85, "isotope": "43Ca", "quadrupole_coupling_size_MHz": 0.627, "highest_NQR_line_MHz": 0.124}, "Pt1": {"Vzz_1e21_V_per_m2": 21.3, "asymmetry": 0.93, "Vzz_axis": "at 66° to its shortest bond (to Si)"}, "Pt2": {"Vzz_1e21_V_per_m2": 11.8, "asymmetry": 0.03, "Vzz_axis": "at 57° to its shortest bond (to Si)"}, "Pt3": {"Vzz_1e21_V_per_m2": 13.3, "asymmetry": 0.85, "Vzz_axis": "along b"}, "Pt4": {"Vzz_1e21_V_per_m2": -11.6, "asymmetry": 0.12, "Vzz_axis": "at 46° to its shortest bond (to Si)"}, "Si1": {"Vzz_1e21_V_per_m2": 1.77, "asymmetry": 0.37}, "Si2": {"Vzz_1e21_V_per_m2": 2.32, "asymmetry": 0.95}}}, "ground_state": {"method": "r²SCAN", "program": "dft", "energy_above_hull_meV_per_atom": 43, "magnetic_order": "none"}, "notes_on_the_results": {"notes": ["By Löwdin's projections in the DFT code, Pt1's d orbitals hold 9.09 electrons, and dxy + dx²−y² − (dxz + dyz)/2 − dz² is −0.05, with z along the axis of Vzz; Pt2's d orbitals hold 8.99 electrons, and dxy + dx²−y² − (dxz + dyz)/2 − dz² is −0.10, with z along the axis of Vzz; Pt3's d orbitals hold 9.01 electrons, and dxy + dx²−y² − (dxz + dyz)/2 − dz² is −0.13, with z along the axis of Vzz. These counts move charge from anions to cations, so they compare only between sites with like neighbours, and to about 0.03 electron. A positive imbalance makes Vzz more positive, but uneven p orbitals, which aren't counted, often outweigh it.", "The gradient at Pt1, Pt2, Pt3 and Pt4 is what is left of large parts that cancel.", "At Ca1, Ca2, Si1 and Si2, a coarser mesh of k-points may change the gradient by up to a quarter, or by 0.04 × 10²¹ V/m² where it is small.", "We haven't compared a gradient at Pt1, Pt2, Pt3 and Pt4 with measurement, so the known error doesn't cover it.", "Where the asymmetry is near 1, Vzz's sign and axis say little."]}, "run_times": {"this_property": ["r²SCAN single point with electric field gradients (14 atoms, 882 k-points): 39 s on 16 vCPUs (Intel Xeon).", "r²SCAN single point with electric field gradients on a coarser k-mesh as a check (14 atoms, 384 k-points): 70 s on 4 vCPUs (Intel Xeon).", "r²SCAN single point (14 atoms, 384 k-points): 20 s on 16 vCPUs (AMD EPYC).", "Together these used 20 vCPU-minutes."]}}